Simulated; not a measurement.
{"property": "hyperfine couplings of a paramagnetic defect, as ESR and ENDOR would see them", "host": "monoclinic ZrO₂", "formula": "ZrO2", "defect": "Ru on a site of Zr", "symbol": "Ru_Zr", "charge": 0, "spin_S": "1", "method": "Every coupling is calculated by DFT, and not measured, in the plane-wave PAW program VASP 6.6.1 (a patched build), with the tensors as in Szász, Hornos, Marsman and Gali (Phys. Rev. B 88, 075202). Each is under its method's name: the screened hybrid HSE06; DD-PBE0, an unscreened hybrid with a share of 1/ε∞ = 0.206 of exact exchange (with ε∞ from r²SCAN in our DFT code); the meta-GGA r²SCAN; or the GGA PBEsol. With less exact exchange a trapped carrier tends to spread further. The cell has 144 sites, on r²SCAN's lattice from our DFT code, with the Γ point alone, a cutoff of 400 eV and the PAW files O, Ru_sv_GW and Zr_sv_GW. The starting structure and the spin came from an earlier search over sites, shapes and spins, in r²SCAN and HSE06 in our DFT code. HSE06 relaxed it at that spin, aiming at forces under 0.05 eV/Å. Each method was then made self-consistent at that one structure and spin, from HSE06's orbitals. The contact term includes VASP's perturbative term for the core's polarisation at O and Ru, which VASP finds with a GGA's potential in every method. It leaves out the frozen core's polarisation at Zr. No zero-field splitting is given, since this method can't give one for spins on heavier atoms or on separate anions. The calculation is scalar-relativistic, with no spin–orbit coupling, and so has no g shift and no orbital term. It has no vibrations either. Nuclear spins, moments and abundances are from EasySpin's table, after Stone (IAEA INDC(NDS)-0658 and 0650).", "lab_check": "For transition-metal guests' own nuclei, the method missed its check against 28 measured couplings: HSE06's median error in a coupling's size was 39%, with 8 within 30%. DD-PBE0's was 39%, r²SCAN's 51% and PBEsol's 48%. Even the 16 d³ and d⁵ ions of V to Fe, which have little orbital moment, were all too small in size in HSE06, by 30 to 57%. The 5 d⁷ and d⁸ ions of Co, Ni and Cu, whose orbital term is left out, were all too large, by 15 to 216%. For nuclei other than transition-metal guests' own, the method passed its check against 73 measured couplings of 45 centres: HSE06's median error in a coupling's size was 7%, with 65 within 30%. DD-PBE0's was 7%, r²SCAN's 10% and PBEsol's 19%. HSE06's median error in 16 measured quadrupole couplings' sizes was 8%, and 58 of 71 centres had the point group of their source's model. Signs weren't checked, and many of the measured values were read from abstracts or from others' tables. Another 8 measured centres have no finished calculation.", "known_error": "In tests in HSE06 on a few centres, the largest coupling of the atom with the most spin changed by up to 7% in a cell twice as large (5 centres, in SiC, AlN, Si₃N₄ and HfO₂), by up to 3% with a higher cutoff and finer grids (9 centres), and by under 1% when relaxed further (10). In the first two of those tests, weaker couplings changed by up to 11% and 6%. All of those were at the Γ point. For five more centres in smaller cells of InGaZnO₄, In₂O₃ and ZnO, three of them at a mean-value point, the higher cutoff and finer grids changed none by over 4%. In narrower gaps the spin reaches further, and the errors are larger: for Se⁺ in Si, in PBEsol, 512 sites on a mesh changed the nearest Si's coupling by about 20%, and a weaker one by over a factor of two. Each PAW file was tested on a few small radicals or free ions, against all-electron X2C in PySCF in the same functional, with the coupling's operator by our own code. Each isotope below has VASP's error in a for the worst test with s-like spin, and for the worst with pure p or d spin, whose a comes from polarisation alone, where there was such a test. Those errors are percentages of the all-electron HSE06 value, and a positive one lies on the side away from zero. With p or d spin, much of r²SCAN's and PBEsol's difference from HSE06 in a is this error in the core's treatment, so b and the atoms' spins compare the functionals more fairly. The field gradients weren't tested in that way. Quadrupole couplings of B, Zn, Ga, Ge and In may be somewhat off. Searching 47 defects again, with three times the random moves, found a state that was over 0.1 eV lower at 5 of their 154 stable charges (3%), all in oxides.", "definitions": "Couplings are for H = S·A·I, with the state's whole spin S, and include the sign of the isotope's magnetic moment. The isotropic part a is the contact term. The axial part b is half of the dipolar principal value of largest size, so an axial tensor has a + 2b along its axis and a − b across it. At g = 2, 28.0 MHz splits a line by 1 mT. Vzz is the electric field gradient's principal value of largest size, and η is |Vxx − Vyy|/|Vzz|. In the methods other than HSE06, b and Vzz are from the principal values whose axes lie nearest to HSE06's. An atom's spin is the net spin, in electrons, of all the space that is nearer to it than to any other atom, so a vacancy's is shared among its neighbours. The parts by angular momentum are those within its PAW sphere, which misses much of a diffuse orbital and can take in some of a neighbour's. Places are in Å from the defect's middle. They and the axes are in the Cartesian frame of the primitive cell below. A small v is a vacancy.", "notes": ["Spin lies in the d shell of Ru. Except in high-spin d⁵ and octahedral d³, the missing orbital term can change its couplings by up to a factor of three, or even their sign.", "The quadrupole coupling of Ru may be somewhat off, through its PAW file.", "A small a of Zr is rough, and wasn't used in finding the point group. The couplings were calculated with VASP's fine grid doubled. "], "structure_in_HSE06": {"in_words": "One Ru lies on a 7-fold site of Zr, with 6 O at 1.89 to 2.17 Å.", "atoms_as_element_x_y_z_spin": ["Ru 0.00 0.00 0.00 1.59", "O -1.58 1.04 -0.08 0.17", "O -0.73 -0.79 -1.66 0.01", "O -1.00 -1.50 0.92 0.05", "O 1.57 -1.15 -0.68 0.07", "O 1.13 1.44 -1.01 0.01", "O 0.75 1.27 1.60 0.02", "O 1.38 -1.31 2.05 0.02"]}, "spin_on_all_atoms_by_element": {"HSE06": {"O": 0.38, "Ru": 1.59, "Zr": 0.03}, "DD-PBE0": {"O": 0.4, "Ru": 1.57, "Zr": 0.03}, "r²SCAN": {"O": 0.44, "Ru": 1.52, "Zr": 0.03}, "PBEsol": {"O": 0.52, "Ru": 1.43, "Zr": 0.05}}, "isotopes": {"¹⁰¹Ru": {"I": "5/2", "γ/2π_MHz/T": -2.195, "Q_barn": 0.46, "natural_abundance_percent": 17.06, "tests_on_radicals": {"with pure d spin": {"all_electron_a_in_HSE06_MHz": 149, "VASP's_error_percent": {"HSE06": 1, "r²SCAN": 4, "PBEsol": 0}}}}, "¹⁷O": {"I": "5/2", "γ/2π_MHz/T": -5.774, "Q_barn": -0.0256, "natural_abundance_percent": 0.038, "tests_on_radicals": {"with s-like spin": {"all_electron_a_in_HSE06_MHz": -275, "VASP's_error_percent": {"HSE06": 3, "r²SCAN": 15, "PBEsol": 6}}, "with pure p spin": {"all_electron_a_in_HSE06_MHz": -58.8, "VASP's_error_percent": {"HSE06": 5, "r²SCAN": 69, "PBEsol": 19}}, "VASP's_error_in_b_in_HSE06_percent": 2}}, "⁹¹Zr": {"I": "5/2", "γ/2π_MHz/T": -3.975, "Q_barn": -0.176, "natural_abundance_percent": 11.22, "tests_on_radicals": {"with pure d spin": {"all_electron_a_in_HSE06_MHz": 241, "VASP's_error_percent": {"HSE06": 16, "r²SCAN": 58}}, "with s-like spin": {"all_electron_a_in_HSE06_MHz": -255, "VASP's_error_percent": {"HSE06": -12, "r²SCAN": -9, "PBEsol": -10}}, "VASP's_error_in_b_in_HSE06_percent": 0}}}, "about_the_shells": "No symmetry was imposed on the runs. The approximate point group has those of the crystal's operations that keep the nearby atoms within 0.07 Å (0.2 Å in a flexible network, if its bonds match), and the main spins and their couplings within 15%, in HSE06 or on a mesh if one was run. Spins and tensors are averaged over it, since the supercell and its k-point often have less symmetry than the defect. Where they split like nuclei by more than that, the group found is too low. A shell is the nuclei of one element that lie about as far from the defect's middle and whose principal values match within about 5% of the largest, by symmetry or by chance. Its values are their mean, and its place, neighbours and axis are those of one of them. Only the defect's own atoms, those with the most spin and the most strongly coupled are given, and none that lies nearly as close to the defect's image in the next cell. The values are for one frozen structure, whose spin can be gathered on fewer atoms than ESR finds. A real centre that hops or tunnels between like distortions shows their average, and one on another of the host's sites may differ.", "approximate_point_group": "C1", "shells": [{"nucleus": "¹⁰¹Ru", "count": 1, "role": "the defect's own and the one with the most spin in HSE06", "place_Å": "0.00 0.00 0.00", "neighbours": "6 O at 1.89 to 2.17 Å", "spin_on_each_atom": {"HSE06": 1.591, "DD-PBE0": 1.569, "r²SCAN": 1.525, "PBEsol": 1.43}, "spin_in_its_sphere_in_HSE06": {"s": 0.007, "p": 0.008, "d": 1.532, "f": 0.001}, "isotropic_a_MHz": {"HSE06": 74.4, "DD-PBE0": 73.5, "r²SCAN": 76.3, "PBEsol": 46.1}, "core's_part_of_a_in_HSE06_MHz": 21.9, "axial_b_MHz": {"HSE06": -20.1, "DD-PBE0": -19.9, "r²SCAN": -18.1, "PBEsol": -18.4}, "principal_values_in_HSE06_MHz": [98.9, 90.1, 34.1], "axis_of_b_in_HSE06": "-0.60 0.80 -0.01", "quadrupole_coupling_eQVzz/h_MHz": {"HSE06": 182, "DD-PBE0": 180, "r²SCAN": 171, "PBEsol": 163}, "η_in_HSE06": 0.37}, {"nucleus": "¹⁷O", "count": 1, "place_Å": "-1.58 1.04 -0.08", "from_the_nearest_atom_with_the_most_spin_Å": 1.89, "neighbours": "1 Ru at 1.89 Å and 2 Zr at 2.11 to 2.21 Å", "spin_on_each_atom": {"HSE06": 0.167, "DD-PBE0": 0.172, "r²SCAN": 0.179, "PBEsol": 0.194}, "spin_in_its_sphere_in_HSE06": {"s": 0.002, "p": 0.119}, "isotropic_a_MHz": {"HSE06": -6.26, "DD-PBE0": -5.69, "r²SCAN": -11.8, "PBEsol": -3.13}, "core's_part_of_a_in_HSE06_MHz": 10.5, "axial_b_MHz": {"HSE06": 7.54, "DD-PBE0": 7.57, "r²SCAN": 7.23, "PBEsol": 7.56}, "principal_values_in_HSE06_MHz": [-17.8, -9.81, 8.82], "axis_of_b_in_HSE06": "0.77 -0.51 0.39", "quadrupole_coupling_eQVzz/h_MHz": {"HSE06": -4.0, "DD-PBE0": -3.89, "r²SCAN": -3.71, "PBEsol": -3.29}, "η_in_HSE06": 0.28}, {"nucleus": "⁹¹Zr", "count": 1, "place_Å": "-2.44 0.35 -2.01", "from_the_nearest_atom_with_the_most_spin_Å": 3.17, "neighbours": "7 O at 2.05 to 2.26 Å", "spin_on_each_atom": {"HSE06": 0.002, "DD-PBE0": 0.002, "r²SCAN": 0.003, "PBEsol": 0.005}, "spin_in_its_sphere_in_HSE06": {"s": 0.003, "p": 0.001}, "isotropic_a_MHz": {"HSE06": -10.6, "DD-PBE0": -10.8, "r²SCAN": -9.95, "PBEsol": -12.0}, "axial_b_MHz": {"HSE06": -1.0, "DD-PBE0": -1.03, "r²SCAN": -1.02, "PBEsol": -1.22}, "principal_values_in_HSE06_MHz": [-12.6, -9.95, -9.32], "axis_of_b_in_HSE06": "0.77 -0.06 0.63", "quadrupole_coupling_eQVzz/h_MHz": {"HSE06": -22.4, "DD-PBE0": -22.4, "r²SCAN": -22.2, "PBEsol": -21.9}, "η_in_HSE06": 0.7}, {"nucleus": "¹⁷O", "count": 1, "place_Å": "-1.00 -1.50 0.92", "from_the_nearest_atom_with_the_most_spin_Å": 2.02, "neighbours": "1 Ru at 2.02 Å and 2 Zr at 2.12 to 2.18 Å", "spin_on_each_atom": {"HSE06": 0.052, "DD-PBE0": 0.056, "r²SCAN": 0.063, "PBEsol": 0.077}, "spin_in_its_sphere_in_HSE06": {"p": 0.034}, "isotropic_a_MHz": {"HSE06": -1.31, "DD-PBE0": -1.29, "r²SCAN": -3.98, "PBEsol": -0.79}, "core's_part_of_a_in_HSE06_MHz": 2.99, "axial_b_MHz": {"HSE06": -5.51, "DD-PBE0": -5.61, "r²SCAN": -5.81, "PBEsol": -6.04}, "principal_values_in_HSE06_MHz": [-12.3, 5.68, 2.72], "axis_of_b_in_HSE06": "0.74 -0.55 -0.39", "quadrupole_coupling_eQVzz/h_MHz": {"HSE06": -4.99, "DD-PBE0": -4.9, "r²SCAN": -4.68, "PBEsol": -4.45}, "η_in_HSE06": 0.22}, {"nucleus": "¹⁷O", "count": 1, "place_Å": "1.57 -1.15 -0.68", "from_the_nearest_atom_with_the_most_spin_Å": 2.06, "neighbours": "1 Ru at 2.06 Å and 3 Zr at 2.18 to 2.31 Å", "spin_on_each_atom": {"HSE06": 0.074, "DD-PBE0": 0.076, "r²SCAN": 0.082, "PBEsol": 0.086}, "spin_in_its_sphere_in_HSE06": {"s": 0.002, "p": 0.046}, "isotropic_a_MHz": {"HSE06": -5.63, "DD-PBE0": -5.44, "r²SCAN": -8.86, "PBEsol": -4.16}, "core's_part_of_a_in_HSE06_MHz": 4.02, "axial_b_MHz": {"HSE06": 3.52, "DD-PBE0": 3.53, "r²SCAN": 3.52, "PBEsol": 3.55}, "principal_values_in_HSE06_MHz": [-10.1, -8.22, 1.41], "axis_of_b_in_HSE06": "-0.33 0.34 0.88", "quadrupole_coupling_eQVzz/h_MHz": {"HSE06": -2.73, "DD-PBE0": -2.71, "r²SCAN": -2.7, "PBEsol": -2.55}, "η_in_HSE06": 0.21}, {"nucleus": "¹⁷O", "count": 1, "place_Å": "1.38 -1.31 2.05", "from_the_nearest_atom_with_the_most_spin_Å": 2.8, "neighbours": "3 Zr at 2.07 to 2.15 Å", "spin_on_each_atom": {"HSE06": 0.025, "DD-PBE0": 0.026, "r²SCAN": 0.028, "PBEsol": 0.034}, "spin_in_its_sphere_in_HSE06": {"s": 0.001, "p": 0.018}, "isotropic_a_MHz": {"HSE06": -5.58, "DD-PBE0": -5.55, "r²SCAN": -6.38, "PBEsol": -5.67}, "core's_part_of_a_in_HSE06_MHz": 1.44, "axial_b_MHz": {"HSE06": -2.17, "DD-PBE0": -2.23, "r²SCAN": -2.4, "PBEsol": -2.63}, "principal_values_in_HSE06_MHz": [-9.93, -3.44, -3.37], "axis_of_b_in_HSE06": "0.43 -0.50 0.75", "quadrupole_coupling_eQVzz/h_MHz": {"HSE06": 1.76, "DD-PBE0": 1.71, "r²SCAN": 1.61, "PBEsol": 1.38}, "η_in_HSE06": 0.38}, {"nucleus": "⁹¹Zr", "count": 1, "place_Å": "0.51 -2.29 -2.39", "from_the_nearest_atom_with_the_most_spin_Å": 3.34, "neighbours": "7 O at 2.06 to 2.30 Å", "spin_on_each_atom": {"HSE06": 0.002, "DD-PBE0": 0.002, "r²SCAN": 0.002, "PBEsol": 0.003}, "spin_in_its_sphere_in_HSE06": {"s": 0.002, "p": 0.001, "d": 0.001}, "isotropic_a_MHz": {"HSE06": -7.36, "DD-PBE0": -7.67, "r²SCAN": -7.0, "PBEsol": -8.51}, "axial_b_MHz": {"HSE06": -0.73, "DD-PBE0": -0.75, "r²SCAN": -0.74, "PBEsol": -0.85}, "principal_values_in_HSE06_MHz": [-8.83, -6.8, -6.45], "axis_of_b_in_HSE06": "-0.26 0.72 0.65", "quadrupole_coupling_eQVzz/h_MHz": {"HSE06": -26.4, "DD-PBE0": -26.4, "r²SCAN": -26.1, "PBEsol": -26.4}, "η_in_HSE06": 0.25}, {"nucleus": "¹⁷O", "count": 1, "place_Å": "-0.73 -0.79 -1.66", "from_the_nearest_atom_with_the_most_spin_Å": 1.98, "neighbours": "1 Ru at 1.98 Å and 2 Zr at 2.07 to 2.09 Å", "spin_on_each_atom": {"HSE06": 0.009, "DD-PBE0": 0.011, "r²SCAN": 0.015, "PBEsol": 0.024}, "spin_in_its_sphere_in_HSE06": {"p": 0.001}, "isotropic_a_MHz": {"HSE06": -0.58, "DD-PBE0": -0.71, "r²SCAN": -1.84, "PBEsol": -1.04}, "core's_part_of_a_in_HSE06_MHz": 0.14, "axial_b_MHz": {"HSE06": -3.04, "DD-PBE0": -3.02, "r²SCAN": -2.98, "PBEsol": -3.05}, "principal_values_in_HSE06_MHz": [-6.66, 4.3, 0.61], "axis_of_b_in_HSE06": "-0.44 0.89 -0.07", "quadrupole_coupling_eQVzz/h_MHz": {"HSE06": -4.73, "DD-PBE0": -4.66, "r²SCAN": -4.47, "PBEsol": -4.27}, "η_in_HSE06": 0.65}], "agreement_between_methods": {"about": "Each is against HSE06. The overlap is 1 − Σ|s − s′|/Σ(|s| + |s′|) over all atoms, and is 1 where their spins are the same. The counts and the mean are over the shells above that have a principal value of 5 MHz or more in HSE06, and the mean is of the changes' sizes, in the principal value whose axis lies nearest to that of HSE06's largest. DD-PBE0 has nearly HSE06's share of exact exchange in this host, so their agreement is little test.", "DD-PBE0": {"overlap_of_the_atoms'_spins": 0.99, "shells_with_the_same_sign_of_a": "8 of 8", "same_strongest_shell": true, "mean_change_in_the_largest_principal_value_percent": 2}, "r²SCAN": {"overlap_of_the_atoms'_spins": 0.97, "shells_with_the_same_sign_of_a": "8 of 8", "same_strongest_shell": true, "mean_change_in_the_largest_principal_value_percent": 16}, "PBEsol": {"overlap_of_the_atoms'_spins": 0.92, "shells_with_the_same_sign_of_a": "8 of 8", "same_strongest_shell": true, "mean_change_in_the_largest_principal_value_percent": 14}}, "host_crystal": {"space_group": "P2_1/c", "primitive_cell_Å": ["5.1534 0.0000 -0.0098", "0.0000 5.2249 0.0000", "-0.8617 0.0000 5.2606"], "supercell_matrix": [[-1, -2, -1], [1, -2, 1], [-2, 1, 1]], "nearest_image_Å": 12.5}, "run_times": ["a rough start in PBEsol or PBEsol+U, an HSE06 relaxation, and the couplings in HSE06 and then in the three other methods, in VASP (144 atoms): 11,494 s on 16 vCPUs (AMD EPYC)."]}